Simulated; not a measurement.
{"formula": "Ta5Mo4Rh", "space_group": "P4/mmm", "property": "Bader charges", "method": {"name": "r²SCAN, with Bader's analysis of the density", "program": "our DFT code", "known_error": "In our tests on over 100 crystals, our DFT code's and VASP's mean charges of an element differed by 0.01 e in the median, and by about 0.3 e at most, in perchlorates, where our DFT code's match a calculation with all the electrons."}, "notes": ["Sites are numbered by element in the order of the structure's list, and are given only where an element's atoms differ by 0.05 e or more.", "A Bader charge is not an oxidation state: in a salt it's usually smaller, and in an alloy it also counts how the atoms share the space.", "Our own script averages the atoms' charges, and gives any maximum of the density on a bond between two like atoms of a non-metal or metalloid to those atoms.", "Electrons between the atoms, as in an electride, count as an atom's unless the density has a maximum there.", "The values leave out spin–orbit coupling."], "structure": {"cell": {"a": 3.219, "c": 15.942}, "sites": [["Ta", "1a", 0, 0, 0], ["Ta", "2g", 0, 0, 0.2019], ["Ta", "2g", 0, 0, 0.3993], ["Mo", "2h", 0.5, 0.5, 0.1005], ["Mo", "2h", 0.5, 0.5, 0.3038], ["Rh", "1d", 0.5, 0.5, 0.5]], "relaxed_in": "r²SCAN", "starting_structure": "a calculated one from the Alexandria database"}, "values": {"mean_charges_e": {"Ta": 0.71, "Mo": -0.57, "Rh": -1.28}, "charges_of_unlike_sites_e": {"Ta1": 0.57, "Ta2": 0.6, "Ta3": 0.9}, "mean_basin_volumes_Å3": {"Ta": 15.1, "Mo": 17.6, "Rh": 18.9}}, "ground_state": {"method": "r²SCAN", "program": "our DFT code", "energy_above_hull_meV_per_atom": 31, "magnetic_order": "none"}, "run_times": {"this_property": ["Our DFT code, r²SCAN single point with Bader charges (10 atoms, 512 k-points): 44 s on 4 vCPUs (AMD EPYC)."]}}